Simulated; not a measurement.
{"formula": "NiNb2O6", "space_group": "Pbcn", "property": "infrared spectrum", "method": {"name": "PBEsol+U (U = 6.2 eV on Ni), from the harmonic vibrations at Γ and the Born charges", "program": "dft", "known_error": "In our tests of r²SCAN on 200 measured infrared and Raman lines of 41 crystals, half of the frequencies were within 1.6% and nine in ten within 7%, soft ones worst, but no intensity was compared with a measurement; none of those tests was in PBEsol+U."}, "notes": ["By symmetry, the optical modes are 13Ag + 14B1g + 13B2g + 14B3g, seen in Raman spectra alone; 13B1u + 12B2u + 13B3u, seen in infrared spectra alone; and 13Au, seen in neither.", "The lines are at their harmonic, transverse frequencies. Stability away from Γ wasn't calculated. Only some are described one by one, mostly the strongest. Intensities are areas, averaged over directions and for a mole of the formula as it's written. A relative one has the largest as 100, and is null where symmetry forbids the line. Brackets give the direction of the field that is absorbed. Only the main shares of the kinetic energy are given. A line with no motion named may still stretch bonds.", "The remaining notes are on the crystal's structure and ground state.", "In our tests on oxides of divalent Mn or Ni, the gap in r²SCAN with a U was mostly too narrow, by up to 1.8 eV.", "r²SCAN+U can choose the wrong magnetic order, or give one to a crystal that really has none."], "caution": "Some of these results are doubtful; see the notes after them.", "values": {"infrared_active_lines": 38, "strongest_line_cm-1": 665, "its_intensity_km_per_mol": 1580, "total_intensity_km_per_mol": 11989, "highest_polar_longitudinal_frequency_cm-1": 868, "lines": [{"frequency_cm-1": 76, "symmetry": "B3g", "relative_intensity": null, "raman_active": true, "kinetic_energy": "Nb 77%, O 22%"}, {"frequency_cm-1": 217, "symmetry": "B1u (∥ c)", "relative_intensity": 50, "raman_active": false, "kinetic_energy": "O 72%, Nb 27%"}, {"frequency_cm-1": 236, "symmetry": "B1u (∥ c)", "relative_intensity": 69, "raman_active": false, "kinetic_energy": "O 52%, Nb 36%"}, {"frequency_cm-1": 252, "symmetry": "B2u (∥ b)", "relative_intensity": 54, "raman_active": false, "kinetic_energy": "O 59%, Nb 32%"}, {"frequency_cm-1": 438, "symmetry": "B2u (∥ b)", "relative_intensity": 83, "raman_active": false, "kinetic_energy": "O 77%, Nb 23%", "motion": "stretches Nb–O"}, {"frequency_cm-1": 514, "symmetry": "B1u (∥ c)", "relative_intensity": 98, "raman_active": false, "kinetic_energy": "O 95%", "motion": "stretches Nb–O"}, {"frequency_cm-1": 569, "symmetry": "B3u (∥ a)", "relative_intensity": 63, "raman_active": false, "kinetic_energy": "O 84%, Nb 16%", "motion": "stretches Nb–O"}, {"frequency_cm-1": 614, "symmetry": "B1u (∥ c)", "relative_intensity": 35, "raman_active": false, "kinetic_energy": "O 87%", "motion": "stretches Nb–O"}, {"frequency_cm-1": 665, "symmetry": "B3u (∥ a)", "relative_intensity": 100, "raman_active": false, "kinetic_energy": "O 85%", "motion": "stretches Nb–O"}, {"frequency_cm-1": 868, "symmetry": "B2g", "relative_intensity": null, "raman_active": true, "kinetic_energy": "O 88%", "motion": "stretches Nb–O"}], "all_absorbing_lines_cm-1": [101, 128, 146, 161, 190, 195, 197, 211, 217, 227, 236, 240, 246, 252, 270, 277, 287, 323, 337, 338, 338, 376, 402, 408, 438, 443, 448, 473, 481, 514, 569, 614, 615, 665, 692, 795, 815, 840], "their_relative_intensities": [0, 6, 9, 1, 4, 0, 1, 3, 50, 8, 69, 0, 12, 54, 9, 18, 1, 5, 0, 19, 11, 10, 0, 2, 83, 0, 8, 9, 1, 98, 63, 35, 5, 100, 26, 23, 2, 12]}, "structure": {"cell": {"a": 14.083, "b": 5.701, "c": 5.021}, "sites": [["Ni", "4c", 0, 0.1545, 0.25], ["Nb", "8d", 0.1588, 0.3174, 0.7456], ["O", "8d", 0.0787, 0.1156, 0.9108], ["O", "8d", 0.0945, 0.3929, 0.4213], ["O", "8d", 0.2442, 0.3763, 0.0751]], "relaxed_in": "r²SCAN+U (U = 2.4 eV on Ni)", "starting_structure": "a measured one from the Crystallography Open Database"}, "measured": ["The measured highest Raman-active phonon that isn't an LO mode is 882 cm⁻¹, at room temperature, by Raman spectroscopy, on a powder (Peña et al., arXiv:2008.10629, 2020).", "A measured frequency includes anharmonicity, which a harmonic one leaves out, and a mode that the measurement doesn't see can lie higher."], "ground_state": {"method": "r²SCAN+U", "program": "dft", "energy_above_hull_meV_per_atom": 0, "magnetic_order": "ferromagnetic", "kind_of_order_is_decided_in_this_method": false}, "notes_on_the_results": {"notes": ["Perturbation theory here doesn't take r²SCAN+U with spin, so the crystal was relaxed again in PBEsol+U, with a U of 6.2 eV on Ni. These results are for that crystal, and the structure that is given is the one from which it began. The new cell is 0.6% smaller, and its gap on the k-mesh is 2.98 eV.", "The second strongest line, at 514 cm⁻¹, is 98% as strong as the strongest, so a small error could make them change places.", "The Born charges, as means over directions and each element's atoms, are 2.67 for Ni, 6.19 for Nb and −2.51 for O.", "The remaining notes are on the crystal's structure and ground state.", "The magnetic order is undecided, since the lowest states are too close to rank with confidence.", "The gap depends on the order: in r²SCAN+U and on the same k-points, another state, with opposed spins and no net moment, has a gap that is 0.15 eV wider."]}, "run_times": {"this_property": ["PBEsol+U single point (36 atoms, 24 k-points, spin-polarised): 96 s on 4 vCPUs (Intel Xeon).", "PBEsol+U single point (36 atoms, 100 k-points, spin-polarised): 24 s on 16 vCPUs (AMD EPYC).", "PBEsol+U relaxation (36 atoms, 24 k-points, spin-polarised, 6 steps): 2.8 min on 16 vCPUs (AMD EPYC).", "PBEsol+U single point with band energies, 3 runs (36 atoms, 100 k-points, spin-polarised): from 23 s (bands at 10 k-points) to 36 s (bands at 49 k-points) on 16 vCPUs (AMD EPYC), summing to 87 s.", "PBEsol+U DFPT Γ-point phonons, permittivity and Born charges with their ground state (36 atoms, 24 k-points, 96-point k-mesh for the field's response in a reduced basis, spin-polarised): 17 min on 16 vCPUs (AMD EPYC).", "Together these used 5.9 vCPU-hours."]}}